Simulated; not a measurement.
{"formula": "HfNbV4", "space_group": "F-43m", "property": "optical response and colour of a metal", "method": {"name": "r²SCAN", "program": "dft", "known_error": "In our tests on 21 metals, its reflectance near 633 nm missed the measured one by 4 percentage points in the median, but by 19 to 28 in copper, TiN and AuAl₂, and in an earlier test by 38 in VN."}, "notes": ["The spectrum is that of independent particles, without local fields or spin–orbit coupling. The free electrons' damping isn't calculated, but taken as 0.1 eV. The transitions between bands are smeared by 0.1 eV, and their lifetimes, which would smooth peaks and dips, are left out.", "A reflectance is a flat surface's at normal incidence, and the colour is that of its mirror reflection in daylight. They and ε are means over polarisations. The film is free-standing and has that mean ε, and the sunlight is AM1.5G. The sphere is far smaller than the wavelength, and a value for a range is a mean over photon energy. The dip is the lowest clear local minimum from 390 to 750 nm, and its place is only rough.", "These are the figures of the magnetic order that is given, and can change much with that order. The plasma energy and colour can be far off if the moments are false.", "The lowest plasmon is taken as the first energy at which ε₁ rises through zero with an ε₂ under 2, or under 5 if that zero is sharp. The strongest peak of energy loss can lie far higher. Over 8 eV ε₁ often grazes zero, so the plasmon can be many eV wide, and another zero could have counted. Its energy hasn't been tested against measurement."], "caution": "The crystal's structure or ground state is in some doubt; see the notes after the results.", "values": {"unscreened_plasma_energy_of_free_electrons_eV": 3.22, "lowest_plasmon_eV": 9.88, "interband_onset_eV": null, "reflectance_percent": {"450 nm": 64, "550 nm": 65, "633 nm": 63, "650 nm": 62}, "permittivity_at_633_nm": {"ε1": 3.2, "ε2": 39}, "dip_in_reflectance": {"wavelength_nm": 740, "reflectance_percent": 59}, "interband_ε2": {"0.5 eV": 103, "0.75 eV": 58, "1 eV": 40, "1.25 eV": 35, "1.5 eV": 33, "2 eV": 38, "3 eV": 18, "5 eV": 9.1}, "colour_CIELAB": {"L*": 84, "a*": -3, "b*": 1, "C*": 3}, "sunlight_absorbed_by_an_opaque_piece_percent": 36, "daylight_through_a_10_nm_film_percent": 11, "absorption_of_a_small_sphere_in_water_um2_per_um3": {"400 to 700 nm": 9.8, "700 to 1350 nm": 3.8}, "mean_interband_ε2_from_800_to_2500_nm": 49}, "structure": {"cell": {"a": 7.208}, "sites": [["Hf", "4a", 0, 0, 0], ["Nb", "4c", 0.25, 0.25, 0.25], ["V", "16e", 0.6252, 0.6252, 0.6252]], "relaxed_in": "r²SCAN", "starting_structure": "a calculated one from the Alexandria database"}, "ground_state": {"method": "r²SCAN", "program": "dft", "energy_above_hull_meV_per_atom": 30, "magnetic_order": "ferromagnetic", "kind_of_order_is_decided_in_this_method": false}, "notes_on_the_results": {"notes": ["The mean ε₁ first rises through zero at 1.19 eV, but with an ε₂ of 37 that is too damped to count as a plasmon. The lowest zero that is sharp, or has little loss, is the plasmon at 9.88 eV.", "The mean ε₂ of the transitions between bands is already over 1 at 0.3 eV, the lowest energy that is looked at, so no onset is given. A clear window, in which it stays under 1 just above the plasmon, is looked for only where the plasmon lies under 5 eV.", "The absorption of a small sphere of it in water has no strong, clear peak between 0.5 and 5 eV, but rises to 54 μm² per μm³ by 5 eV. The sphere's plasmon needs ε₁ near −3.5 and a small ε₂.", "The remaining notes are on the crystal's structure and ground state.", "The magnetic order is undecided, since the lowest states are too close to rank with confidence. DFT often gives a metal weak moments that the real one lacks, so this one's may not be real."]}, "run_times": {"this_property": ["r²SCAN single point with independent-particle optics (6 atoms, 1,024 k-points, 106 bands, k·p interpolation between the k-points, spin-polarised): 86 s on 4 vCPUs (AMD EPYC)."]}}